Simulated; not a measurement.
{"formula": "RuSi", "space_group": "P2_13", "property": "a dopant's or impurity's charge states, levels and formation energy", "of": {"defect": "Cl on Si's site"}, "series": ["Guests on Si's site in RuSi (P2_13)", "Cl on Si's site in different crystals"], "results": {"r²SCAN": {"method": {"name": "r²SCAN supercell at one k-point, searched from several starting structures in PBEsol, corrected for its size, and set against HSE06's band edges, with the energies of the states that are stable or nearly so from a larger supercell of 160 atoms at four k-points", "program": "VASP 6.6.1 for the supercells and the alignment of the band edges, and our DFT code for the host's permittivities, gap in HSE06 and competing phases, with our own scripts for the search, the relaxations and the size correction", "known_error": "As it's run here, against 16 measured levels of s and p elements on a site (12 in Si or Ge), this method was 0.09 eV off on average, or 7% of the gap (34% at worst), where guessing mid-gap is 31% off. That passed our mark. It gave no value for 2 more. For impurities of all sorts it missed our pass mark in Ge, since it lacked over a fifth of the levels and it often mistook the change from one guest to another: 29 levels were 24% of the gap off on average, and mostly too high. The tests of the method as it's run here weren't blind: the calculation, and our rules for which values count, were refined after results on those cases had been seen, though nothing was fitted to them. Formation energies were checked only for 8 interstitial 3d metals in Si, and were 0.43 eV (16%) from measured ones on average, and mostly too low.", "formation_energies": "They are VASP's, all lowered by 0.03 eV, which is our DFT code's difference from it on single points at a charge of +1, each with its own elements. That is because VASP's PAW files here are lighter."}, "values": {"host_band_gap_in_HSE06_eV": 0.74, "stable_charges": [1, 0], "further_charges_may_be_stable": true, "transition_levels": [{"charges": "+1/0", "above_valence_band_eV": 0.67, "below_conduction_band_eV": 0.07}], "formation_energy_with_fermi_level_at_valence_band_top_eV": {"+1": 3.95, "0": 4.62}, "formation_energy_with_fermi_level_in_mid_gap_eV": 4.32, "growth_for_these_energies": {"favours_the_defect": "most", "chemical_potentials_from_elements_at_0_K_eV": {"Cl": -1.47, "Si": -1.32}, "in_equilibrium_with": ["elemental Ru", "solid SiCl₄ from the Materials Project"]}, "unpaired_electrons": {"+1": 0, "0": 1}}, "bader_charges": {"method": "Bader's partition of r²SCAN's density in our DFT code, on VASP's structures and spins, in units of e. They are usually much smaller than formal charges.", "by_the_cell's_charge": {"+1": {"guest": -0.46, "atom_that_it_replaces": 0.77, "nearest_neighbours": [{"element": "Ru", "count": 4, "mean_charge": -0.46, "in_the_perfect_crystal": -0.77}]}, "0": {"guest": -0.47, "atom_that_it_replaces": 0.77, "nearest_neighbours": [{"element": "Ru", "count": 3, "mean_charge": -0.46, "in_the_perfect_crystal": -0.77}]}}}, "second_code": {"method": "Our DFT code repeated the stable states in r²SCAN as single points on VASP's structures and spins, with its own PAW files and its own energies of the elements. It then searched each for a lower electronic state, with the spin free and the atoms held. The structures, the band edges, any change in a larger supercell and any hydrogen-like estimate are taken from the first calculation, so those aren't checked.", "levels_above_valence_band": {"(+1/0)": {"VASP_eV": 0.67, "dft_eV": 0.66, "difference_as_percent_of_the_gap": -0.4}}, "formation_energy_from_the_elements_in_mid_gap": {"VASP_eV": 4.2, "dft_eV": 4.17, "difference_as_percent": -0.7}, "search_by_charge": {"+1": "It found no state more than 0.05 eV lower.", "0": "It found no state more than 0.05 eV lower."}}}, "HSE06": {"method": {"name": "HSE06 supercell at one k-point, with the atoms relaxed from where r²SCAN left them after a search in PBEsol, and corrected for its size, with r²SCAN's changes of energy in a larger supercell of 160 atoms at four k-points", "program": "Our DFT code, after the semilocal runs in VASP 6.6.1, with our own scripts for the search, the relaxations and the size correction", "known_error": "As it's run here, against 18 measured levels of s and p elements on a site (13 in Si or Ge), this method was 0.08 eV off on average, or 9% of the gap (36% at worst), and mostly too high, where guessing mid-gap is 32% off. That passed our mark. For impurities of all sorts it missed our pass mark in Ge, since it lacked over a fifth of the levels and it often mistook the change from one guest to another: 30 levels were 24% of the gap off on average, and mostly too high. The tests of the method as it's run here weren't blind: the calculation, and our rules for which values count, were refined after results on those cases had been seen, though nothing was fitted to them."}, "values": {"host_band_gap_eV": 0.74, "stable_charges": [1, 0], "further_charges_may_be_stable": true, "transition_levels": [{"charges": "+1/0", "above_valence_band_eV": 0.46, "below_conduction_band_eV": 0.28, "doubt": "One of its states may have a widely spread carrier, so it is less sure"}]}}, "DD-RSH-CAM": {"method": {"name": "DD-RSH-CAM supercell at one k-point, with the atoms relaxed from where r²SCAN left them after a search in PBEsol, and corrected for its size, with r²SCAN's changes of energy in a larger supercell of 160 atoms at four k-points", "program": "Our DFT code, after the semilocal runs in VASP 6.6.1, with our own scripts for the search, the relaxations and the size correction", "known_error": "As it's run here, against 16 measured levels of s and p elements on a site (13 in Si or Ge), this method was 0.10 eV off on average, or 10% of the gap (42% at worst), and mostly too high, where guessing mid-gap is 31% off. That passed our mark. It gave no value for 2 more. For impurities of all sorts it missed our pass mark in Ge, since it lacked over a fifth of the levels and it often mistook the change from one guest to another: 30 levels were 23% of the gap off on average, and mostly too high. The tests of the method as it's run here weren't blind: the calculation, and our rules for which values count, were refined after results on those cases had been seen, though nothing was fitted to them."}, "values": {"host_band_gap_eV": 0.47, "stable_charges": [1, 0], "further_charges_may_be_stable": true, "transition_levels": [{"charges": "+1/0", "above_valence_band_eV": 0.28, "below_conduction_band_eV": 0.19, "doubt": "One of its states may have a widely spread carrier, so it is less sure"}]}}}, "agreement": "The functionals r²SCAN, HSE06 and DD-RSH-CAM agree that this defect can turn positive (a donor level), and that it is stable at a charge of +1 and 0. A level counts here however deep it is, and needn't dope the crystal. Further charges may be stable in each. The one level that can be compared is (+1/0): r²SCAN, HSE06 and DD-RSH-CAM put it 91%, 62% and 60% of the way up their gaps, and differ by 31% of the gap. These results aren't independent: the hybrids start from r²SCAN's structures and spins, or from each other's, and try no other charge, and r²SCAN takes HSE06's band edges.", "formation_energy_from_the_elements_in_mid_gap": {"about": "The guest comes from its element at 0 K, and any atom that it replaces returns to its own, so no compound limits their chemical potentials. The Fermi level is in the middle of HSE06's gap, and each method has its own lowest charge there. The elements have r²SCAN's structures and magnetic orders in each method, but for weak moments and moves worth under 0.05 eV, and any change that r²SCAN found in a larger supercell is added in each. Unless it's noted otherwise, the r²SCAN and rev-vdW-DF2 values are VASP's, shifted by our DFT code's difference from it on single points in r²SCAN. The HSE06 value comes from the same code and supercells as its levels, with no dispersion forces. The rev-vdW-DF2 value comes from single points in VASP on r²SCAN's structures and spins, at each charge within 0.5 eV of the lowest in r²SCAN. HSE06's and rev-vdW-DF2's formation energies haven't been checked against measurements.", "r²SCAN": {"program": "VASP, shifted towards our DFT code", "charge": 1, "energy_eV": 4.17}, "HSE06": {"program": "our DFT code", "charge": 1, "energy_eV": 4.87, "by_charge_with_fermi_level_at_valence_band_top_eV": {"+1": 4.5, "0": 4.96}}, "rev-vdW-DF2": {"program": "VASP, shifted towards our DFT code", "charge": 1, "energy_eV": 3.77}, "agreement": {"on_the_sign": "they agree", "spread_eV": 1.1, "spread_as_percent_of_the_mean_size": 26}}, "explaining_quantities": {"about": "These are for the first supercell, and the charges that came out stable, except those whose energy is only an estimate. Each functional relaxes from the last one's structure, and stops once it's predicted to gain under 8 meV more (16 in r²SCAN, after its first step), so distances may be a few hundredths of an Å off its own minimum, or still the last one's. One k-point can split bonds that should be equal, by as much as 6% for a soft centre in a narrow gap, and so a splitting of that size doesn't show a real distortion. A guest's move off its site may be false too. Orbitals are Kohn–Sham ones at the supercell's one k-point, which misses the band edges, and count from that functional's own valence-band top with no correction for the cell's charge, so they aren't transition levels. The nearest atoms needn't all be bonded.", "host_band_edges_on_r²SCAN's_structure_with_the_mean_potentials_aligned": {"r²SCAN": {"valence_band_top_eV": 0.0, "conduction_band_bottom_eV": 0.29}, "HSE06": {"valence_band_top_eV": -0.31, "conduction_band_bottom_eV": 0.43}}, "host_static_permittivity_in_r²SCAN_principal_values": [49.6, 49.6, 49.6], "r²SCAN": {"moments_and_shares": "within VASP's atomic spheres", "nearest_atoms_of_the_replaced_atom_Å": {"Ru": [2.38, 2.41, 2.41, 2.42, 2.69, 2.69, 2.69], "Si": [2.92, 2.92, 2.93, 2.93, 2.93]}, "by_charge": {"+1": {"nearest_atoms_Å": {"Ru": [2.28, 2.28, 2.28, 2.78, 2.8, 2.83, 2.84], "Si": [2.95, 2.96, 2.96, 3.06, 3.06]}, "guest_off_its_site_Å": 0.21, "largest_move_of_a_host_atom_Å": 0.18, "the_cell's_moment_μB": 0, "highest_filled_orbital": {"eV": -0.1, "percent_on_the_guest": 1}, "lowest_empty_orbital": {"eV": 0.25, "percent_on_the_guest": 1}}, "0": {"nearest_atoms_Å": {"Ru": [2.27, 2.28, 2.28, 2.79, 2.83, 2.83, 2.84], "Si": [2.94, 2.95, 2.97, 3.06, 3.07]}, "guest_off_its_site_Å": 0.23, "largest_move_of_a_host_atom_Å": 0.18, "the_cell's_moment_μB": 1, "moment_on_the_guest_μB": 0.01, "highest_filled_orbital": {"eV": 0.16, "percent_on_the_guest": 1}, "lowest_empty_orbital": {"eV": 0.26, "percent_on_the_guest": 0}}}}, "HSE06": {"moments_and_shares": "Hirshfeld's and Voronoi's, in our DFT code", "nearest_atoms_of_the_replaced_atom_Å": {"Ru": [2.37, 2.4, 2.4, 2.41, 2.7, 2.71, 2.71], "Si": [2.92, 2.92, 2.93, 2.93, 2.93]}, "by_charge": {"+1": {"nearest_atoms_Å": {"Ru": [2.24, 2.24, 2.24, 2.81, 2.84, 2.85, 2.85], "Si": [2.95, 2.95, 2.96, 3.07, 3.07]}, "guest_off_its_site_Å": 0.23, "largest_move_of_a_host_atom_Å": 0.21, "the_cell's_moment_μB": 0, "highest_filled_orbital": {"eV": -0.2, "percent_on_the_guest": 2}, "lowest_empty_orbital": {"eV": 0.7, "percent_on_the_guest": 1}}, "0": {"nearest_atoms_Å": {"Ru": [2.24, 2.24, 2.25, 2.84, 2.85, 2.86, 2.88], "Si": [2.92, 2.93, 2.97, 3.07, 3.08]}, "guest_off_its_site_Å": 0.26, "largest_move_of_a_host_atom_Å": 0.21, "the_cell's_moment_μB": 1, "moment_on_the_guest_μB": 0.01, "highest_filled_orbital": {"eV": 0.13, "percent_on_the_guest": 1}, "lowest_empty_orbital": {"eV": 0.69, "percent_on_the_guest": 1}}, "-1": {"is_settled": false, "nearest_atoms_Å": {"Ru": [2.23, 2.24, 2.24, 2.85, 2.88, 2.88, 2.89], "Si": [2.92, 2.94, 2.95, 3.08, 3.09]}, "guest_off_its_site_Å": 0.28, "largest_move_of_a_host_atom_Å": 0.19, "the_cell's_moment_μB": 2, "moment_on_the_guest_μB": 0.01, "highest_filled_orbital": {"eV": 0.19, "percent_on_the_guest": 1}, "lowest_empty_orbital": {"eV": 0.72, "percent_on_the_guest": 0}}}}, "DD-RSH-CAM": {"moments_and_shares": "Hirshfeld's and Voronoi's, in our DFT code", "nearest_atoms_of_the_replaced_atom_Å": {"Ru": [2.38, 2.41, 2.41, 2.41, 2.69, 2.7, 2.7], "Si": [2.92, 2.92, 2.93, 2.93, 2.93]}, "by_charge": {"+1": {"nearest_atoms_Å": {"Ru": [2.26, 2.26, 2.26, 2.79, 2.82, 2.84, 2.84], "Si": [2.95, 2.96, 2.96, 3.06, 3.06]}, "guest_off_its_site_Å": 0.21, "largest_move_of_a_host_atom_Å": 0.2, "the_cell's_moment_μB": 0, "highest_filled_orbital": {"eV": -0.17, "percent_on_the_guest": 2}, "lowest_empty_orbital": {"eV": 0.42, "percent_on_the_guest": 1}}, "0": {"nearest_atoms_Å": {"Ru": [2.25, 2.26, 2.27, 2.81, 2.84, 2.85, 2.86], "Si": [2.93, 2.94, 2.98, 3.06, 3.07]}, "guest_off_its_site_Å": 0.24, "largest_move_of_a_host_atom_Å": 0.2, "the_cell's_moment_μB": 1, "moment_on_the_guest_μB": 0.01, "highest_filled_orbital": {"eV": 0.07, "percent_on_the_guest": 1}, "lowest_empty_orbital": {"eV": 0.42, "percent_on_the_guest": 0}}, "-1": {"is_settled": false, "nearest_atoms_Å": {"Ru": [2.25, 2.25, 2.26, 2.83, 2.85, 2.86, 2.87], "Si": [2.93, 2.94, 2.96, 3.07, 3.08]}, "guest_off_its_site_Å": 0.26, "largest_move_of_a_host_atom_Å": 0.19, "the_cell's_moment_μB": 2, "moment_on_the_guest_μB": 0.01, "highest_filled_orbital": {"eV": 0.11, "percent_on_the_guest": 1}, "lowest_empty_orbital": {"eV": 0.46, "percent_on_the_guest": 0}}}}}, "structure": {"host": {"relaxed_in": "r²SCAN", "relaxed_by": "our DFT code", "cell": {"a": 4.705}, "sites": [["Ru", "4a", 0.1206, 0.1206, 0.1206], ["Si", "4a", 0.4124, 0.4124, 0.4124]], "starting_structure": "a calculated one from the Materials Project"}, "defect_in_r²SCAN": {"supercell_vectors_Å": [[0.0, -4.705, -9.41], [-9.41, 0.0, 4.705], [-4.705, 9.41, 0.0]], "the_16_nearest_atoms_from_the_guest_by_charge_Å": {"+1": [["Ru", 0.91, -0.25, 2.07], ["Ru", 2.08, 0.9, -0.25], ["Ru", -0.22, 2.08, 0.91], ["Ru", -1.6, -1.59, -1.62], ["Ru", -0.27, -2.66, 0.85], ["Ru", 0.86, -0.28, -2.69], ["Ru", -2.69, 0.85, -0.28], ["Si", -1.72, 0.77, 2.27], ["Si", 2.29, -1.71, 0.75], ["Si", 0.76, 2.29, -1.71], ["Si", -2.5, -1.65, 0.65], ["Si", 0.67, -2.48, -1.67], ["Si", -1.66, 0.68, -2.49], ["Ru", -1.48, -1.46, 3.16], ["Ru", 3.18, -1.47, -1.48], ["Ru", -1.48, 3.18, -1.47]], "0": [["Ru", 2.08, 0.88, -0.24], ["Ru", -0.23, 2.08, 0.91], ["Ru", 0.91, -0.3, 2.07], ["Ru", -1.6, -1.62, -1.62], ["Ru", -0.27, -2.69, 0.85], ["Ru", 0.85, -0.31, -2.69], ["Ru", -2.7, 0.82, -0.29], ["Si", 0.76, 2.27, -1.7], ["Si", -1.72, 0.75, 2.27], ["Si", 2.28, -1.75, 0.75], ["Si", -1.67, 0.65, -2.49], ["Si", -2.49, -1.67, 0.66], ["Si", 0.67, -2.51, -1.67], ["Ru", -1.48, -1.48, 3.16], ["Ru", -1.47, 3.17, -1.49], ["Ru", 3.18, -1.51, -1.48]]}}}, "notes": {"on all the methods": ["Charges from +3 to −1 were calculated, in a supercell of 72 atoms whose images lie 10.5 Å apart. There, at one mean-value k-point, away from Γ, VASP relaxed 31 defect structures with PBEsol, and then, with r²SCAN, the best at each charge that the defect held. A relaxation stops, often at its first step in the second functional, once it is predicted to gain under 4 meV more in the first or 8 meV in the second (16 after its first step), and that gain is counted. One that runs out of steps may have up to 50 meV left. The size correction (after Kumagai and Oba) uses a static permittivity of 50. Across a direct gap of only 0.43 eV that permittivity may be too large, and so the correction too small. Of the structures in PBEsol, 12 began from random distortions, at charges of +1, 0 and −1. Where PBEsol left other forms near the best there, the lowest few were relaxed in r²SCAN too. That stage found no clearly lower state that is counted.", "Only the nearest neighbours are listed, so longer bonds may be left out.", "Every value leaves out spin–orbit coupling, which in r²SCAN narrows the host's gap by 0.07 eV (25%).", "The host was relaxed with its symmetry kept. On a coarser k-mesh that both codes took, VASP's gap with the supercell's PAW files differs from our DFT code's in HSE06 by −0.002 eV (−0.3%), and in DD-RSH-CAM by −0.002 eV (−0.4%).", "DD-RSH-CAM's share of exact exchange comes from the electronic permittivity in r²SCAN, and wasn't made self-consistent. Fitted to the screening in the random-phase approximation on r²SCAN's bands, its inverse range is 1.54 Å⁻¹.", "The search can still miss a lower structure. In 91 settled defects of a random sample, twelve further random starting structures at each charge that they held lowered the least energy at some Fermi level by over 0.1 eV in 11, in r²SCAN's first supercell. The median of those falls was 0.4 eV (17% of the gap), and the largest 1.9 eV. Counting unstable charges too, 27 of 424 states fell by over 0.1 eV. This record's values include no such further random structures.", "To scale any error here, 0.1 eV is 13% of this crystal's gap in HSE06. The tests and other runs of ours that the methods' notes cite mostly used earlier builds of the programs."], "on r²SCAN": ["Aligned by the mean electrostatic potential, HSE06's valence-band top lies 0.31 eV below r²SCAN's, and its conduction-band bottom 0.14 eV above r²SCAN's, whose gap is 0.29 eV with the supercell's settings. Unless it is said below, a deep level stays put while those edges move, so its depth changes by that edge's shift.", "With r²SCAN, VASP also relaxed the states that are stable or nearly so in a larger supercell, of 160 atoms whose images lie 14.1 Å apart, and corrected them likewise. That changed their energies by 0.00 eV at +1 and +0.03 eV at 0. In that cell they and the perfect crystal were last relaxed with four k-points in place of one, which by itself changed their energies by up to 0.01 eV, except that a state with a trapped or a widely spread carrier kept one, and takes that change from a state without it. The results include those changes, while the structures are the first cell's. Any other charge takes the change of the nearest one that was repeated. Counting from the valence-band top, the first cell alone gave (+1/0) at 0.63 eV.", "At a charge of 0 the electron has a wide orbital made of the band's own states, so that electron's energy is counted from the conduction-band bottom, and moves with it from r²SCAN to HSE06.", "At a charge of +1, it has 7 Ru at 2.28 to 2.84 Å, where Si had 7 Ru at 2.38 to 2.70 Å. At a charge of 0, with one unpaired electron and 46% of the atoms' spin on five Ru, it has 6 Ru at 2.27 to 2.84 Å, where Si had 7 Ru at 2.38 to 2.70 Å (of which 1 Ru is now 2.79 Å away).", "These further numbers aren't settled. A state at a charge of −1 isn't counted, since a carrier is too loosely held for this method to be trusted on its energy. If it is counted, then by r²SCAN's own states, at +1, 0 and −1, (0/−1) lies 0.00 eV below the conduction-band bottom. A carrier in a wide orbital is counted from its band edge there, and moves with it from r²SCAN to HSE06. The energy of so spread an electron depends on the cell. At its one k-point, the perfect crystal's lowest empty level lies 0.01 eV above the conduction-band bottom.", "Cl₂ is taken as no richer than at 1000 K and 1 bar, and all else is at 0 K.", "The chemical potentials rest on energies at 0 K in r²SCAN, by our DFT code, of the elements, the host and any competing phases, each relaxed within its symmetry and searched for lower magnetic states in small cells. Those phases were picked from lists of known and predicted crystals by earlier calculations and learned potentials' estimates, so one may have been missed. Unmeasured cells that seem to be only the host with a little of the guest weren't counted.", "The potentials depend on a compound that is made of molecules, and is counted as a solid at 0 K. If it's a gas in a real growth, the defect's cost could differ by an eV or more."], "on HSE06": ["Our DFT code then relaxed the perfect cell and three of the defect's structures in HSE06, on the same lattice. The perfect cell's atoms moved by up to 0.02 Å, which gained 0.09 eV, and the defect's structures were given the same moves beforehand. The valence-band top and the gap of 0.74 eV are HSE06's by our DFT code for the crystal's own cell, whose atoms were relaxed likewise, but on a k-mesh and with its symmetry kept. That hardly changed the gap.", "A carrier that is widely spread in r²SCAN isn't shown to be localised in the hybrid. Such an electron's level is less sure.", "A charge of −1 isn't counted, since its last carriers may belong to the host, and stay near the defect only in so small a cell. But it may be a real state of the defect.", "At each structure's end our DFT code searched for a lower electronic state, with the net spin free. The atoms were held in that search, so it can miss a state that is lower only once they have moved. At a charge of −1 the state that counts is that search's, with two unpaired electrons, and lies 0.13 eV below the state with no net spin from which the search began, which is part of its gain on relaxing.", "With r²SCAN, VASP also relaxed the states that are stable or nearly so in a larger supercell, of 160 atoms whose images lie 14.1 Å apart, and corrected them likewise. That changed their energies by 0.00 eV at +1 and +0.03 eV at 0. In that cell they and the perfect crystal were last relaxed with four k-points in place of one, which by itself changed their energies by up to 0.01 eV, except that a state with a trapped or a widely spread carrier kept one, and takes that change from a state without it. HSE06 wasn't run in that cell, and its energies at those charges are given the same changes. Any other charge takes the change of the nearest one that was repeated.", "As the Fermi level rises through the gap, the defect's charge seems to go from +1 to 0, then −1. (+1/0) lies 0.46 eV above the valence-band top and 0.28 eV below the conduction-band bottom. (0/−1) isn't settled, and came out 0.46 eV above the valence-band top and 0.28 eV below the conduction-band bottom.", "Counting from the valence-band top, the study from r²SCAN's energies, in the same gap, has (+1/0) at 0.67 eV.", "At a charge of +1, it has 6 Ru at 2.24 to 2.85 Å, where Si had 7 Ru at 2.36 to 2.72 Å (of which 1 Ru is now 2.81 Å away). At a charge of 0, with one unpaired electron and 50% of the atoms' spin on three Ru, it has 6 Ru at 2.24 to 2.88 Å, where Si had 7 Ru at 2.36 to 2.72 Å (of which 1 Ru is now 2.84 Å away), and lies 0.3 Å off the site. At a charge of −1, with two unpaired electrons and 71% of the atoms' spin on seven Ru, it has 6 Ru at 2.23 to 2.89 Å, where Si had 7 Ru at 2.36 to 2.72 Å (of which 1 Ru is now 2.85 Å away), and lies 0.3 Å off the site.", "The defect's own relaxation in HSE06 gained 0.03 eV at +1, 0.04 eV at 0 and 0.18 eV at −1.", "The following capture's numbers are only for information, and aren't settled, since a carrier has a wide orbital, which so small a cell confines. At a charge of 0 the defect can capture a hole from the valence-band top, which frees 0.46 eV. The atoms then move, by 1.0 amu^½ Å in mass-weighted distance, and give 0.11 eV to phonons, so the emission peaks at 0.36 eV. Of that relaxation, 0.02 eV is the correction for the cell's size, mostly for the ions' polarisation beyond it. The motion and its forces are only those within the cell. By the forces that set off that motion, the phonons' mean energy is 36 meV, and so the Huang–Rhys factor is 2.9. That makes the band 0.15 eV wide at half its height in the cold, and 0.19 eV at 300 K. The two states' parabolas cross 0.30 eV up, which is the classical barrier to capture without light. Any error in HSE06's gap passes into these energies."], "on DD-RSH-CAM": ["Our DFT code then relaxed the perfect cell and three of the defect's structures in DD-RSH-CAM, on the same lattice. The perfect cell's atoms moved by up to 0.01 Å, which gained 0.03 eV, and the defect's structures were given the same moves beforehand. The valence-band top and the gap of 0.47 eV are DD-RSH-CAM's by our DFT code for the crystal's own cell, whose atoms were relaxed likewise, but on a k-mesh and with its symmetry kept. That hardly changed the gap. DD-RSH-CAM's share of exact exchange falls from 100% at short range to 3% at long range, which is the inverse of the crystal's electronic permittivity, and is half way between at 0.3 Å. Where a band edge is made of d levels whose shell isn't full, DD-RSH-CAM's gap can be far too wide: by 1 to 3 eV in the monoxides from MnO to NiO (Liu et al., 2020, J. Phys.: Condens. Matter 32, 015502). In our tests it is 0.7 eV too wide in TiO₂, whose shell is empty, and in LiCoO₂, whose cobalt has no moment, it is 6.5 eV where HSE06 gives 4.2.", "A carrier that is widely spread in r²SCAN isn't shown to be localised in the hybrid. Such an electron's level is less sure.", "A charge of −1 isn't counted, since its last carriers may belong to the host, and stay near the defect only in so small a cell. But it may be a real state of the defect.", "At each structure's end our DFT code searched for a lower electronic state, with the net spin free. The atoms were held in that search, so it can miss a state that is lower only once they have moved. At a charge of −1 the state that counts is that search's, with two unpaired electrons, and lies 0.10 eV below the state with no net spin from which the search began, which is part of its gain on relaxing.", "With r²SCAN, VASP also relaxed the states that are stable or nearly so in a larger supercell, of 160 atoms whose images lie 14.1 Å apart, and corrected them likewise. That changed their energies by 0.00 eV at +1 and +0.03 eV at 0. In that cell they and the perfect crystal were last relaxed with four k-points in place of one, which by itself changed their energies by up to 0.01 eV, except that a state with a trapped or a widely spread carrier kept one, and takes that change from a state without it. DD-RSH-CAM wasn't run in that cell, and its energies at those charges are given the same changes. Any other charge takes the change of the nearest one that was repeated.", "As the Fermi level rises through the gap, the defect's charge seems to go from +1 to 0, then −1. (+1/0) lies 0.28 eV above the valence-band top and 0.19 eV below the conduction-band bottom. (0/−1) isn't settled, and came out 0.29 eV above the valence-band top and 0.18 eV below the conduction-band bottom.", "Counting from the valence-band top, the study from r²SCAN's energies, in HSE06's gap of 0.7 eV, has (+1/0) at 0.67 eV. That puts (+1/0) 0.08 eV below HSE06's conduction-band bottom.", "At a charge of +1, it has 6 Ru at 2.26 to 2.84 Å, where Si had 7 Ru at 2.37 to 2.71 Å (of which 1 Ru is now 2.79 Å away). At a charge of 0, with one unpaired electron and 54% of the atoms' spin on four Ru, it has 6 Ru at 2.25 to 2.86 Å, where Si had 7 Ru at 2.37 to 2.71 Å (of which 1 Ru is now 2.81 Å away). At a charge of −1, with two unpaired electrons and 36% of the atoms' spin on three Ru, it has 6 Ru at 2.25 to 2.87 Å, where Si had 7 Ru at 2.37 to 2.71 Å (of which 1 Ru is now 2.83 Å away), and lies 0.3 Å off the site.", "The defect's own relaxation in DD-RSH-CAM gained 0.02 eV at +1, 0.02 eV at 0 and 0.12 eV at −1.", "The following capture's numbers are only for information, and aren't settled, since a carrier has a wide orbital, which so small a cell confines. At a charge of 0 the defect can capture a hole from the valence-band top, which frees 0.28 eV. The atoms then move, by 0.9 amu^½ Å in mass-weighted distance, and give 0.07 eV to phonons, so the emission peaks at 0.20 eV. Of that relaxation, 0.02 eV is the correction for the cell's size, mostly for the ions' polarisation beyond it. The motion and its forces are only those within the cell. They relax too little within the cell for the phonons' energy to be told from noise, but by a classical estimate the band is 0.15 eV wide at half its height at 300 K. As it came, that energy is 34 meV, for a Huang–Rhys factor of 2.2, which is only for information. The two states' parabolas cross 0.14 eV up, which is the classical barrier to capture without light. Any error in DD-RSH-CAM's gap passes into these energies."]}, "run_times": ["HSE06 single point, with a search for lower states, in our DFT code, 2 runs (72 atoms): 210 to 529 s each on 8 vCPUs (AMD EPYC, Intel Xeon).", "HSE06 relaxation, with a search for lower states, in our DFT code, 4 runs (72 atoms): 286 to 2,051 s each on 8 vCPUs (AMD EPYC, Intel Xeon).", "HSE06 band edges of the host in our DFT code, 2 runs (8 atoms): 11 to 20 s each on 16 vCPUs (AMD EPYC).", "HSE06 relaxation of the host's own cell in our DFT code (8 atoms): 15 s on 8 vCPUs (AMD EPYC).", "DD-RSH-CAM single point, with a search for lower states, in our DFT code, 2 runs (72 atoms): 153 to 750 s each on 8 vCPUs (AMD EPYC, Intel Xeon).", "DD-RSH-CAM relaxation, with a search for lower states, in our DFT code, 4 runs (72 atoms): 278 to 2,218 s each on 8 vCPUs (AMD EPYC, Intel Xeon).", "DD-RSH-CAM band edges of the host in our DFT code, 2 runs (8 atoms): 14 to 92 s each on 16 vCPUs (AMD EPYC, Intel Xeon).", "DD-RSH-CAM relaxation of the host's own cell in our DFT code (8 atoms): 20 s on 8 vCPUs (AMD EPYC).", "HSE06 single point of a reference in our DFT code, 2 runs (2 atoms): 5 to 7 s each on 8 vCPUs (AMD EPYC).", "r²SCAN single point, with a search for lower states, in our DFT code, 3 runs (72 atoms): 174 to 452 s each on 8 vCPUs (Intel Xeon).", "r²SCAN single point of a reference in our DFT code, 2 runs (2 atoms): 3 to 7 s each on 8 vCPUs (AMD EPYC, Intel Xeon)."]}